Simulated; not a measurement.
{"formula": "LaB3O6", "space_group": "C2/c", "property": "point defect", "of": {"defect": "O vacancy", "site": ["O", "8f", 0.1062, 0.1142, 0.7163]}, "method": {"name": "r²SCAN supercell at one k-point, searched from several starting structures in PBEsol, corrected for its size, and set against HSE06's band edges", "program": "VASP 6.6.1, with our DFT code for the band edges and the permittivity, and pydefect 0.10.1 for the correction", "known_error": "Seven anion vacancies' levels were 0.6 eV from measured ones on average; formation energies were 0.5 eV off for Schottky and Frenkel pairs, nearly all in halides, and a like calculation of neutral oxygen vacancies was 0.8 eV off."}, "notes": ["The remaining notes are on the crystal's structure and ground state.", "The gap in r²SCAN is typically 20 to 30% too narrow, by our tests."], "caution": "Some of these results are doubtful; see the notes after them.", "structure": {"cell": {"a": 9.943, "b": 8.177, "c": 6.515, "beta": 127.09}, "sites": [["La", "4e", 0, 0.1994, 0.25], ["B", "4e", 0, 0.7784, 0.25], ["B", "8f", 0.2264, 0.4304, 0.08], ["O", "8f", 0.1029, 0.3123, 0.9893], ["O", "8f", 0.1062, 0.1142, 0.7163], ["O", "8f", 0.2012, 0.4162, 0.4957]], "relaxed_in": "r²SCAN", "starting_structure": "a measured one from the Crystallography Open Database"}, "values": {"host_band_gap_eV": 7.39, "stable_charges": [2, 0], "further_charges_may_be_stable": true, "transition_levels": [{"charges": "+2/0", "above_valence_band_eV": 3.85, "below_conduction_band_eV": 3.54}], "formation_energy_with_fermi_level_at_valence_band_top_eV": {"+2": -5.77, "+1": -1.28, "0": 1.93}, "formation_energy_with_fermi_level_in_mid_gap_eV": 1.62, "growth_for_these_energies": {"favours_the_defect": "most", "chemical_potentials_from_elements_at_0_K_eV": {"O": -4.27}, "in_equilibrium_with": ["the phases into which the crystal would decompose, in its place", "solid LaBO₃ from the Materials Project", "solid La₄B₁₄O₂₇ from the Materials Project", "solid B₆O from the Materials Project"]}, "opposite_growth": {"chemical_potentials_from_elements_at_0_K_eV": {"O": -1.1}, "in_equilibrium_with": ["the phases into which the crystal would decompose, in its place", "O₂ gas at 1000 K and 1 bar"], "adds_to_formation_energy_eV": 3.17}}, "ground_state": {"method": "r²SCAN", "program": "our DFT code", "energy_above_hull_meV_per_atom": 7, "magnetic_order": "none"}, "notes_on_the_results": {"notes": ["Charges from +2 to 0 were calculated, in a supercell of 80 atoms whose images lie 9.9 Å apart. There, at one mean-value k-point, away from Γ, VASP relaxed ten defect structures with PBEsol, and then, with r²SCAN, the best at each charge that the defect held. A relaxation stops, often at its first step in the second functional, once it is predicted to gain under 4 meV more in the first or 8 meV in the second, and that gain is counted. One that runs out of steps may have up to 50 meV left. The size correction (after Kumagai and Oba) uses a static permittivity of 8.1 to 9.5 by axis. Of three sites it is on the one that is lowest at a charge of +2, by 0.11 and 0.68 eV in PBEsol. Its other charges were started only there, and on another site its levels may differ.", "Aligned by the mean electrostatic potential, HSE06's valence-band top lies 0.85 eV below r²SCAN's, and its conduction-band bottom 1.03 eV above r²SCAN's, whose gap is 5.52 eV with the supercell's settings. Unless it is said below, a deep level stays put while those edges move, so its depth changes by that edge's shift.", "The level (+2/0) takes more than one electron at once (negative U), and there the charge +1 lies 0.64 eV higher.", "At a charge of +2, its 2 nearest B (at first 1.41 to 1.49 Å away) move about 0.45 Å outwards. At a charge of 0, its 2 nearest B (at first 1.41 to 1.49 Å away) move about 0.25 Å inwards.", "These energies put the crystal 7 meV per atom above its competing phases of other formulas, which is within the functional's error, so it is taken as level with them, which narrows the chemical potentials' range or fixes them.", "Much of the conduction-band bottom lies on La, whose 4f levels r²SCAN misplaces, so the defect's levels are less sure than usual. No run was made at a negative charge, since the search stops where PBEsol shows no level of the defect's own for more electrons, so such a state isn't ruled out.", "O₂ is taken as no richer than at 1000 K and 1 bar, and all else is at 0 K. With the Fermi level less than 2.88 eV above the valence-band top its energy is below zero, so it would form until it had pushed the Fermi level back.", "HSE06 often makes so wide a gap too narrow, by a few tenths of an eV or, in the widest, by over 2 eV, so levels may lie further from one edge or both than is given, and one just inside the true gap may be missed. The edges' error also passes into the formation energies of charged states, and of those with a shallow or localised carrier.", "Another form of this crystal is 5 meV per atom lower, so this one may be unstable to a distortion that this supercell can't hold."]}, "run_times": {"this_property": ["Our DFT code, r²SCAN single point (20 atoms, 48 k-points): 12 s on 4 vCPUs (AMD EPYC).", "Our DFT code, HSE06 single point with band energies (20 atoms, 3×3×3 k-mesh, bands at 2 k-points): 50 s on 16 vCPUs (AMD EPYC).", "Our DFT code, r²SCAN single point with band energies (20 atoms, 100 k-points, bands at 4 k-points): 13 s on 4 vCPUs (AMD EPYC).", "Our DFT code, r²SCAN DFPT Γ-point phonons, permittivity and Born charges with their ground state (20 atoms, 48 k-points, further k-points of its own for the field's response): 25 s on 16 vCPUs (AMD EPYC).", "pydefect, finite-size charge corrections, 8 runs: 2 to 3 s each on 4 vCPUs, summing to 21 s.", "Its runs, timed or not, include those on the perfect crystal, and any on an element, but not those behind its hull of competing phases."]}}